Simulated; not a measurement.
{"formula": "Na6Nb8O15(PO4)5", "space_group": "R32", "property": "band gap", "method": {"name": "HSE06, without phonons or spin–orbit coupling", "program": "dft", "known_error": "We have no test on such magnets, and in our tests on 44 magnetic insulators of 3d metals HSE06 missed the measured gap by 0.7 eV on average."}, "notes": ["The least direct gap is taken within one spin.", "HSE06's band edges were sought on its k-mesh, at points where the ground state's bands lie at or near their edges, and where its own levels pointed to a narrower gap. So a place that symmetry doesn't fix is usually taken from those bands, and is only rough.", "Coordinates of k are in the reciprocal axes of the conventional cell.", "The remaining notes are on the crystal's structure and ground state.", "r²SCAN can choose the wrong magnetic order, or give one to a crystal that really has none."], "structure": {"cell": {"a": 8.933, "c": 30.089}, "sites": [["Na", "9d", 0.7853, 0, 0], ["Na", "9e", 0.5748, 0, 0.5], ["Nb", "6c", 0, 0, 0.2634], ["Nb", "18f", 0.01, 0.243, 0.5633], ["P", "6c", 0, 0, 0.0955], ["P", "9d", 0.4393, 0, 0], ["O", "6c", 0, 0, 0.0457], ["O", "9e", 0.2335, 0, 0.5], ["O", "18f", 0.015, 0.8307, 0.4309], ["O", "18f", 0.0228, 0.1949, 0.7676], ["O", "18f", 0.0387, 0.2903, 0.6315], ["O", "18f", 0.059, 0.859, 0.3105], ["O", "18f", 0.076, 0.183, 0.1156]], "relaxed_in": "r²SCAN", "starting_structure": "a measured one from the Crystallography Open Database"}, "values": {"band_gap_eV": 0.38, "gap_type": "indirect, but nearly direct", "valence_top_at": "near k = (0.35, 0.35, 0)", "conduction_bottom_at": "zone-boundary point k = (0, 0.5, 1)", "least_direct_gap_eV": 0.4, "least_direct_gap_at": "zone-boundary point k = (0, 0.5, 1)"}, "ground_state": {"method": "r²SCAN", "program": "dft", "energy_above_hull_meV_per_atom": 0, "band_gap_eV": 0.09, "magnetic_order": "ferromagnetic", "kind_of_order_is_decided_in_this_method": false}, "notes_on_the_results": {"notes": ["At their nearest, the two edges' k-points lie 0.21 Å⁻¹ apart.", "Both edges belong to the majority spin."]}, "run_times": {"this_property": ["HSE06 single point with band energies, 3 runs (54 atoms, 16 k-points, spin-polarised): from 3.0 min to 8.2 min (both of those: bands at 4 k-points) on 32 vCPUs, summing to 17 min.", "PBEsol+U single point, 2 runs (54 atoms, 4 k-points, spin-polarised): 12 to 13 s each on 4 vCPUs (AMD EPYC).", "PBEsol+U search for the lowest filling of the orbitals (54 atoms, 4 k-points, spin-polarised, light settings): 3.7 min on 4 vCPUs (AMD EPYC).", "Together these used 9.2 vCPU-hours."]}}